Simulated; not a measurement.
{"formula": "InSe", "space_group": "C2/m", "property": "large polarons", "method": {"name": "r²SCAN+rVV10, by Fröhlich's model and Feynman's solution of it, from the band masses, the Born charges and the vibrations at Γ, with the response to a field in r²SCAN", "program": "dft", "known_error": "In our tests on six simple semiconductors and halides, the electrons' coupling lay within 20% of the value that follows from measurements in five (listed by Devreese, arXiv:cond-mat/0004497) and was half of it in CuCl (whose measured phonon we took from memory), and holes, edges of d or f bands and compounds of Pb, Bi or Po weren't tested."}, "notes": ["Spin–orbit coupling is left out. Where an edge is made of the levels of In or Se, other than s levels, it can change that carrier's mass severalfold, and the other values change with the mass.", "Masses are in electron masses, at the polar phonons' energy from each band edge, and α is the Fröhlich coupling. The model leaves out short-range forces, which can trap a carrier whatever its α.", "Here k is in the reciprocal vectors of the cell that is given.", "The remaining notes are on the crystal's structure and ground state.", "A crystal with this formula and space group has been made, but this one began from another, predicted structure, and needn't have the same arrangement of atoms.", "The gap in r²SCAN+rVV10 is typically 20 to 30% too narrow, by our tests."], "caution": "The crystal's structure or ground state is in some doubt; see the notes after the results.", "values": {"electron_frohlich_coupling": 0.654, "electron_polaron_binding_meV": 15, "electron_polaron_mass_m_e": 0.27, "hole_frohlich_coupling": 1.11, "hole_polaron_binding_meV": 26, "hole_polaron_mass_m_e": 0.54, "mean_longitudinal_polar_phonon_meV": 23}, "structure": {"cell": {"a": 11.366, "b": 4.035, "c": 6.113, "beta": 121.91}, "sites": [["In", "4i", 0.1393, 0, 0.0792], ["Se", "4i", 0.1883, 0, 0.6856]], "relaxed_in": "r²SCAN+rVV10", "starting_structure": "a calculated one from the Alexandria database"}, "ground_state": {"method": "r²SCAN+rVV10", "program": "dft", "energy_above_hull_meV_per_atom": 36, "magnetic_order": "none"}, "notes_on_the_results": {"notes": ["ε∞ is 7.75 and ε₀ is 13.3, and 1/ε∞ − 1/ε₀, as a mean over directions, is 0.0507. The longitudinal polar modes that screen most lie between 17 and 26 meV.", "Electrons, at a point near k = (0.67, 0, −0.08): the conductivity mass is 0.24, and α uses ⟨√m⟩² = 0.26. Summed over the polar modes, α is 0.65, and with a mean phonon of 23 meV the length √(ħ/2mω) is 25.4 Å. The polaron is bound by 15.0 meV, and its mass is 0.27. By direction and band, the masses run from about 0.16 to 0.68 or more, so one mass stands for them only roughly.", "Holes, at a point near k = (0.83, 0, −0.19): the conductivity mass is 0.38, and α uses ⟨√m⟩² = 0.72. Summed over the polar modes, α is 1.11, and with a mean phonon of 23 meV the length √(ħ/2mω) is 15.2 Å. The polaron is bound by 25.9 meV, and its mass is 0.54. With the band's anisotropy, the coupling is taken to add to the polaron's mass as α = 1.86 would in a round band. By direction and band, the masses run from about 0.13 to 3.3 or more, so one mass stands for them only roughly.", "The remaining notes are on the crystal's structure and ground state.", "The crystal lies 36 meV per atom above another structure of this formula, one from the Materials Project in space group R3m."]}, "run_times": {"this_property": ["r²SCAN+rVV10 finite-difference Γ-point phonons with their ground state (4 atoms, 135 k-points): 28 s on 16 vCPUs (Intel Xeon).", "r²SCAN DFPT permittivity and Born charges with their ground state (4 atoms, 135 k-points, 1,512-point k-mesh for the density and further k-points of its own for the field's response): 53 s on 16 vCPUs (AMD EPYC).", "r²SCAN+rVV10 single point with band energies, 4 runs (4 atoms, 80 k-points): from 6 s (bands at 1 k-point) to 17 s (bands at 197 k-points) on 4 vCPUs (Intel Xeon), summing to 47 s.", "Together these used 25 vCPU-minutes."]}}